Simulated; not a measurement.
{"material": "amorphous Si₀.₆La₀.₄O₁.₈ on InGaAs₂", "family": "amorphous insulators on silicon, germanium and other cubic channels", "design": {"channel": "InGaAs2", "host": "Si", "guest": "La", "share": 0.4, "nitrogen": 0}, "what": "one periodic stack of amorphous Si₀.₆La₀.₄O₁.₈ and InGaAs₂(001), with two interfaces", "formula": "Ga24In24La20As40O102Si30", "method": "A stack is periodic, with two abrupt interfaces on InGaAs₂(001), and has no native oxide, interlayer, hydrogen or fixed charge. Both of the channel's faces end in Ga and In. The insulator has just enough extra anions to take the electrons of the faces' cut bonds. The channel is an unstrained, ordered cell of eight atoms, and not a random alloy. The insulator was melted and quenched between the faces by the learned potential PET-MAD, with every mass set to 25 u, under restraints that keep the channel whole, its back bonds free of anions, the anions apart and the film unpolarised. Then r²SCAN relaxed it for up to about eight steps at one k-point, with the channel's inner planes held, and lined up the two sides by the potentials at their atoms. The insulator's edges are medians over 6 cells of the glass alone, which PET-MAD quenched and r²SCAN relaxed. They are from PBE0 with 1/ε∞ of exact exchange, in one snapshot of PET-MAD's zero-point and 300 K vibrations. The channel's edges are HSE06's at r²SCAN's lattice, with the valence edge raised as spin–orbit coupling raises r²SCAN's. The code is our DFT code, but for the channel's lattice and spin–orbit shift and the glass's ε∞, which are VASP's.", "check_against_measurements": {"summary": "This method failed its check, against internal photoemission from one group on 12 channels and photoemission from seven groups on silicon. Between channels, a change in the insulator's conduction edge over the channel's valence edge was 0.68 eV off (root mean square), where 0.5 was allowed and predicting no change gives 0.70. A change of insulator was 0.69 eV off for electrons, against 0.64, and 0.87 for holes, against 0.92. Without silica, both were about twice as far off as predicting no change. Against internal photoemission, the conduction edges of insulators other than silica lay 0.5 eV too low on silicon, on average, and 0.5 eV too high on germanium. Barriers for holes were 0.7 eV too high on average, and Al₂O₃'s and HfO₂'s on silicon 0.9 to 2.3 eV too high. Nine of the alloy channels weren't compared, SiGe among them. The channel's gap, which the barrier for electrons subtracts, is unchecked, as are the density, the permittivity and the bonds.", "properties": {}}, "caveats": ["The potential feels no long-range field, and it sets where the ions near the interface end up, and so the interface's dipole. Melting eight pairs again in r²SCAN moved their mean barriers by up to 0.7 eV, and the standard errors leave that out.", "A stack has a gap if r²SCAN gives it over 0.3 eV at its one k-point. The others are averaged in, and the mean is unsound if they are the majority.", "By our own rule, a cell is partly crystallised if its cations' strongest Bragg peak is over half a perfect crystal's. Glassy ones have 0.15 to 0.4 of it, and some lie between.", "The hybrid's gaps of these glasses can miss those of real films by about 2 eV either way. Silica's is 9.9 eV against a measured 8.9 (Afanas'ev and Stesmans, 2000)."], "this_stack": {"electron_barrier_ev": 3.728, "hole_barrier_ev": 3.105, "r2scan_gap_at_one_k_point_ev": 1.56}, "mean_of_all_stacks": {"electron_barrier_ev": 3.786, "hole_barrier_ev": 3.048, "percent_with_a_gap": 100.0}, "partly_crystallised": false, "strongest_bragg_peak_of_the_cations": 0.202, "mean_atom_of_the_channel_faces": {"bonds_to_insulator_anions": 2.125, "bonds_to_insulator_cations": 0.125, "bonds_along_the_face": 0.0, "share_with_under_four_bonds": 0.0}, "largest_force_left_ev_angstrom": 0.165, "quench_ps": 13.8, "structure_from_learned_potential": {"lattice_angstrom": [[11.782, 0.0, 0.0], [0.0, 11.782, 0.0], [0.0, 0.0, 33.416]], "sites_fractional": [["Ga", 0.0022, 0.9981, 0.4297], ["In", 0.2709, 0.2655, 0.4418], ["Ga", 0.0063, 0.5002, 0.4341], ["In", 0.2094, 0.7118, 0.4453], ["Ga", 0.495, 0.0067, 0.4332], ["In", 0.801, 0.2846, 0.4495], ["Ga", 0.5019, 0.4858, 0.4311], ["In", 0.7936, 0.7977, 0.4497], ["As", 0.1231, 0.3709, 0.3954], ["As", 0.3858, 0.1372, 0.3924], ["As", 0.1192, 0.8606, 0.3946], ["As", 0.3821, 0.6298, 0.3996], ["As", 0.635, 0.3645, 0.3968], ["As", 0.8831, 0.1362, 0.3957], ["As", 0.624, 0.8714, 0.4005], ["As", 0.8837, 0.6393, 0.3984], ["Ga", 0.0029, 0.2513, 0.3516], ["In", 0.2517, 0.0006, 0.3533], ["Ga", 0.9981, 0.7472, 0.3509], ["In", 0.2535, 0.5029, 0.3525], ["Ga", 0.5077, 0.2537, 0.3511], ["In", 0.7475, 0.0017, 0.3535], ["Ga", 0.5038, 0.7523, 0.3541], ["In", 0.7546, 0.5066, 0.3535], ["As", 0.1151, 0.125, 0.3085], ["As", 0.385, 0.375, 0.3085], ["As", 0.1151, 0.625, 0.3085], ["As", 0.385, 0.875, 0.3085], ["As", 0.6151, 0.125, 0.3085], ["As", 0.885, 0.375, 0.3085], ["As", 0.6151, 0.625, 0.3085], ["As", 0.885, 0.875, 0.3085], ["Ga", 0.0, 0.0, 0.2644], ["In", 0.25, 0.25, 0.2644], ["Ga", 0.0, 0.5, 0.2644], ["In", 0.25, 0.75, 0.2644], ["Ga", 0.5, 0.0, 0.2644], ["In", 0.75, 0.25, 0.2644], ["Ga", 0.5, 0.5, 0.2644], ["In", 0.75, 0.75, 0.2644], ["As", 0.1151, 0.375, 0.2204], ["As", 0.385, 0.125, 0.2204], ["As", 0.1151, 0.875, 0.2204], ["As", 0.385, 0.625, 0.2204], ["As", 0.6151, 0.375, 0.2204], ["As", 0.885, 0.125, 0.2204], ["As", 0.6151, 0.875, 0.2204], ["As", 0.885, 0.625, 0.2204], ["Ga", 0.0, 0.25, 0.1763], ["In", 0.25, 0.0, 0.1763], ["Ga", 0.0, 0.75, 0.1763], ["In", 0.25, 0.5, 0.1763], ["Ga", 0.5, 0.25, 0.1763], ["In", 0.75, 0.0, 0.1763], ["Ga", 0.5, 0.75, 0.1763], ["In", 0.75, 0.5, 0.1763], ["As", 0.1151, 0.125, 0.1322], ["As", 0.385, 0.375, 0.1322], ["As", 0.1151, 0.625, 0.1322], ["As", 0.385, 0.875, 0.1322], ["As", 0.6151, 0.125, 0.1322], ["As", 0.885, 0.375, 0.1322], ["As", 0.6151, 0.625, 0.1322], ["As", 0.885, 0.875, 0.1322], ["Ga", 0.9942, 0.007, 0.0925], ["In", 0.2584, 0.2486, 0.0861], ["Ga", 0.0064, 0.4942, 0.0915], ["In", 0.254, 0.7493, 0.0903], ["Ga", 0.5008, 0.9991, 0.0867], ["In", 0.7478, 0.2495, 0.0873], ["Ga", 0.5038, 0.4954, 0.0858], ["In", 0.7494, 0.7487, 0.0872], ["As", 0.1253, 0.3883, 0.0437], ["As", 0.397, 0.1261, 0.0377], ["As", 0.115, 0.8871, 0.0536], ["As", 0.3887, 0.6325, 0.0438], ["As", 0.6208, 0.3659, 0.0373], ["As", 0.8924, 0.1283, 0.0453], ["As", 0.627, 0.8852, 0.0425], ["As", 0.8916, 0.6116, 0.0486], ["Ga", 0.0097, 0.2564, 0.0038], ["In", 0.2214, 0.0252, 0.0065], ["Ga", 0.9935, 0.7633, 0.0155], ["In", 0.2201, 0.5553, 0.0013], ["Ga", 0.5432, 0.2185, 0.9882], ["In", 0.7783, 0.9972, 0.9974], ["Ga", 0.5266, 0.7424, 0.0038], ["In", 0.7999, 0.4581, 0.0026], ["O", 0.6322, 0.6316, 0.9905], ["La", 0.0475, 0.035, 0.9226], ["O", 0.4769, 0.796, 0.8748], ["O", 0.6572, 0.6925, 0.5567], ["O", 0.1915, 0.646, 0.7475], ["O", 0.753, 0.1829, 0.502], ["Si", 0.1518, 0.7895, 0.9431], ["Si", 0.6092, 0.6013, 0.8108], ["O", 0.8223, 0.5575, 0.6937], ["O", 0.6478, 0.6951, 0.9148], ["O", 0.9894, 0.0884, 0.6255], ["O", 0.7469, 0.2067, 0.7466], ["O", 0.3575, 0.3907, 0.881], ["O", 0.2318, 0.2167, 0.4988], ["O", 0.6613, 0.1251, 0.9724], ["Si", 0.0872, 0.6081, 0.6297], ["Si", 0.9171, 0.031, 0.6602], ["Si", 0.6995, 0.5896, 0.5867], ["Si", 0.8716, 0.1561, 0.7397], ["O", 0.3225, 0.261, 0.7362], ["O", 0.9143, 0.0627, 0.7709], ["O", 0.1319, 0.9827, 0.8539], ["O", 0.5326, 0.9198, 0.6005], ["O", 0.2802, 0.7815, 0.4998], ["Si", 0.7539, 0.7567, 0.5318], ["La", 0.8891, 0.415, 0.9011], ["O", 0.7242, 0.6795, 0.8223], ["Si", 0.1491, 0.1083, 0.4984], ["Si", 0.2204, 0.773, 0.7597], ["O", 0.1162, 0.8528, 0.7397], ["O", 0.549, 0.4979, 0.9307], ["O", 0.3476, 0.8092, 0.7462], ["O", 0.8206, 0.542, 0.5728], ["O", 0.6102, 0.617, 0.702], ["Si", 0.3264, 0.9132, 0.5001], ["O", 0.4228, 0.4172, 0.6901], ["O", 0.8671, 0.8399, 0.8505], ["La", 0.9869, 0.625, 0.7262], ["O", 0.2223, 0.9961, 0.5153], ["O", 0.9767, 0.3257, 0.8206], ["O", 0.7843, 0.7682, 0.6924], ["Si", 0.6157, 0.1601, 0.507], ["Si", 0.1175, 0.9439, 0.7021], ["O", 0.5997, 0.8627, 0.6717], ["O", 0.648, 0.9083, 0.9146], ["O", 0.1015, 0.5842, 0.4692], ["O", 0.0461, 0.7134, 0.5424], ["O", 0.7196, 0.8703, 0.5077], ["Si", 0.485, 0.3962, 0.5008], ["O", 0.1145, 0.7032, 0.9806], ["O", 0.444, 0.3841, 0.6143], ["O", 0.3711, 0.9376, 0.4561], ["Si", 0.8553, 0.7092, 0.8316], ["O", 0.5489, 0.2795, 0.5131], ["O", 0.1462, 0.066, 0.7193], ["Si", 0.2214, 0.0868, 0.8556], ["Si", 0.4213, 0.3558, 0.7354], ["O", 0.2594, 0.1583, 0.6457], ["O", 0.9631, 0.1554, 0.8725], ["Si", 0.4907, 0.0094, 0.5666], ["Si", 0.2632, 0.8046, 0.6383], ["O", 0.0377, 0.8164, 0.9163], ["Si", 0.0466, 0.2492, 0.8538], ["O", 0.89, 0.1303, 0.6924], ["O", 0.0472, 0.1114, 0.5313], ["La", 0.4306, 0.856, 0.8112], ["La", 0.2764, 0.3959, 0.8152], ["O", 0.2131, 0.8086, 0.8069], ["O", 0.3999, 0.601, 0.5922], ["O", 0.2335, 0.7255, 0.9122], ["O", 0.9107, 0.9301, 0.468], ["O", 0.7043, 0.6448, 0.631], ["O", 0.5081, 0.0453, 0.7898], ["O", 0.5956, 0.0826, 0.5481], ["O", 0.3449, 0.0548, 0.837], ["O", 0.4768, 0.7846, 0.9531], ["La", 0.1143, 0.6935, 0.8549], ["O", 0.7753, 0.5344, 0.944], ["La", 0.4333, 0.63, 0.7246], ["O", 0.8193, 0.6778, 0.4988], ["O", 0.4152, 0.4432, 0.5392], ["O", 0.7988, 0.963, 0.65], ["O", 0.5208, 0.6911, 0.7882], ["O", 0.4314, 0.259, 0.8177], ["La", 0.8703, 0.0063, 0.5306], ["O", 0.0572, 0.5404, 0.6694], ["O", 0.1933, 0.9143, 0.9576], ["O", 0.0003, 0.7173, 0.6198], ["La", 0.2498, 0.6602, 0.5569], ["O", 0.1108, 0.5401, 0.5885], ["O", 0.2694, 0.4952, 0.948], ["O", 0.9629, 0.2641, 0.743], ["O", 0.4254, 0.9371, 0.5332], ["O", 0.3937, 0.4646, 0.7635], ["O", 0.3968, 0.7959, 0.6526], ["O", 0.9903, 0.9334, 0.6844], ["O", 0.4357, 0.0121, 0.664], ["La", 0.9553, 0.5392, 0.5271], ["O", 0.635, 0.3744, 0.6657], ["O", 0.2471, 0.5729, 0.8454], ["Si", 0.9965, 0.3674, 0.7742], ["La", 0.2758, 0.3038, 0.9343], ["Si", 0.9816, 0.7833, 0.5768], ["La", 0.5497, 0.3517, 0.8765], ["Si", 0.5061, 0.3543, 0.6561], ["O", 0.2528, 0.8491, 0.5931], ["O", 0.6516, 0.5027, 0.7817], ["Si", 0.5568, 0.8069, 0.9139], ["O", 0.0864, 0.3408, 0.8871], ["O", 0.4803, 0.215, 0.6597], ["O", 0.4695, 0.261, 0.943], ["O", 0.9091, 0.6243, 0.8662], ["O", 0.9185, 0.3488, 0.9711], ["Si", 0.6444, 0.5836, 0.9452], ["O", 0.5702, 0.0933, 0.4691], ["Si", 0.4915, 0.895, 0.6458], ["O", 0.1136, 0.157, 0.9779], ["O", 0.5458, 0.5455, 0.8492], ["O", 0.5674, 0.4924, 0.4817], ["O", 0.8463, 0.8028, 0.5654], ["La", 0.3822, 0.5911, 0.8987], ["Si", 0.7298, 0.8938, 0.6856], ["O", 0.3988, 0.3812, 0.4617], ["La", 0.1587, 0.2493, 0.7038], ["O", 0.5439, 0.2998, 0.7412], ["O", 0.8793, 0.8328, 0.9882], ["O", 0.1604, 0.1948, 0.8305], ["O", 0.6024, 0.4946, 0.5815], ["O", 0.7168, 0.9731, 0.7238], ["O", 0.5544, 0.1314, 0.8622], ["La", 0.5782, 0.1116, 0.7279], ["O", 0.9112, 0.4146, 0.4688], ["O", 0.1282, 0.3837, 0.7635], ["La", 0.1539, 0.0403, 0.5905], ["O", 0.7426, 0.3057, 0.893], ["La", 0.8329, 0.7991, 0.9218], ["O", 0.4038, 0.0947, 0.5916], ["La", 0.7207, 0.4118, 0.7289], ["Si", 0.4657, 0.4867, 0.5827], ["Si", 0.4644, 0.1297, 0.8258], ["O", 0.2097, 0.6784, 0.6405], ["La", 0.9994, 0.9308, 0.8035], ["O", 0.9492, 0.7218, 0.7951], ["La", 0.7117, 0.1073, 0.9049], ["Si", 0.7267, 0.6448, 0.6786], ["O", 0.8549, 0.0041, 0.9371], ["O", 0.1091, 0.0897, 0.453], ["Si", 0.3901, 0.1268, 0.6397], ["O", 0.0169, 0.9148, 0.575], ["O", 0.2018, 0.8988, 0.6669], ["O", 0.2277, 0.1284, 0.9011], ["O", 0.9175, 0.4735, 0.7642]]}, "structure_after_r2scan": {"lattice_angstrom": [[11.782, 0.0, 0.0], [0.0, 11.782, 0.0], [0.0, 0.0, 33.416]], "sites_fractional": [["Ga", 0.9929, 0.9991, 0.4268], ["In", 0.2623, 0.2616, 0.4406], ["Ga", 0.0022, 0.4989, 0.4326], ["In", 0.2015, 0.7085, 0.4436], ["Ga", 0.4852, 0.003, 0.4303], ["In", 0.7959, 0.285, 0.4487], ["Ga", 0.4943, 0.4867, 0.4296], ["In", 0.7893, 0.7945, 0.448], ["As", 0.1187, 0.3692, 0.3943], ["As", 0.3813, 0.1387, 0.3908], ["As", 0.1141, 0.8605, 0.3941], ["As", 0.3776, 0.6321, 0.399], ["As", 0.6307, 0.3647, 0.3969], ["As", 0.8744, 0.1379, 0.3938], ["As", 0.6172, 0.8666, 0.3999], ["As", 0.8817, 0.6389, 0.3972], ["Ga", 0.0001, 0.2492, 0.3509], ["In", 0.2488, 0.9981, 0.3533], ["Ga", 0.9967, 0.7463, 0.3502], ["In", 0.2521, 0.5015, 0.3525], ["Ga", 0.5065, 0.2538, 0.3507], ["In", 0.7426, 0.9973, 0.3535], ["Ga", 0.501, 0.7504, 0.3531], ["In", 0.7525, 0.5047, 0.3535], ["As", 0.1151, 0.125, 0.3085], ["As", 0.385, 0.375, 0.3085], ["As", 0.1151, 0.625, 0.3085], ["As", 0.385, 0.875, 0.3085], ["As", 0.6151, 0.125, 0.3085], ["As", 0.885, 0.375, 0.3085], ["As", 0.6151, 0.625, 0.3085], ["As", 0.885, 0.875, 0.3085], ["Ga", 0.0, 0.0, 0.2644], ["In", 0.25, 0.25, 0.2644], ["Ga", 0.0, 0.5, 0.2644], ["In", 0.25, 0.75, 0.2644], ["Ga", 0.5, 0.0, 0.2644], ["In", 0.75, 0.25, 0.2644], ["Ga", 0.5, 0.5, 0.2644], ["In", 0.75, 0.75, 0.2644], ["As", 0.1151, 0.375, 0.2204], ["As", 0.385, 0.125, 0.2204], ["As", 0.1151, 0.875, 0.2204], ["As", 0.385, 0.625, 0.2204], ["As", 0.6151, 0.375, 0.2204], ["As", 0.885, 0.125, 0.2204], ["As", 0.6151, 0.875, 0.2204], ["As", 0.885, 0.625, 0.2204], ["Ga", 0.0, 0.25, 0.1763], ["In", 0.25, 0.0, 0.1763], ["Ga", 0.0, 0.75, 0.1763], ["In", 0.25, 0.5, 0.1763], ["Ga", 0.5, 0.25, 0.1763], ["In", 0.75, 0.0, 0.1763], ["Ga", 0.5, 0.75, 0.1763], ["In", 0.75, 0.5, 0.1763], ["As", 0.1151, 0.125, 0.1322], ["As", 0.385, 0.375, 0.1322], ["As", 0.1151, 0.625, 0.1322], ["As", 0.385, 0.875, 0.1322], ["As", 0.6151, 0.125, 0.1322], ["As", 0.885, 0.375, 0.1322], ["As", 0.6151, 0.625, 0.1322], ["As", 0.885, 0.875, 0.1322], ["Ga", 0.9939, 0.007, 0.0922], ["In", 0.2542, 0.2503, 0.0862], ["Ga", 0.0029, 0.4965, 0.0913], ["In", 0.251, 0.7518, 0.0905], ["Ga", 0.4983, 0.9988, 0.0864], ["In", 0.7435, 0.2521, 0.0874], ["Ga", 0.5005, 0.4965, 0.0863], ["In", 0.7455, 0.7512, 0.0874], ["As", 0.1182, 0.3868, 0.0441], ["As", 0.383, 0.1205, 0.0381], ["As", 0.1102, 0.8845, 0.0525], ["As", 0.3772, 0.6267, 0.045], ["As", 0.6095, 0.3659, 0.0386], ["As", 0.8852, 0.1249, 0.0465], ["As", 0.6175, 0.8796, 0.0418], ["As", 0.8844, 0.6124, 0.0488], ["Ga", 0.9994, 0.2538, 0.0054], ["In", 0.2085, 0.0209, 0.0025], ["Ga", 0.9852, 0.7626, 0.015], ["In", 0.2075, 0.5557, 0.0012], ["Ga", 0.5257, 0.2145, 0.9917], ["In", 0.7703, 0.9933, 0.9987], ["Ga", 0.5114, 0.7343, 0.0049], ["In", 0.7871, 0.4594, 0.0044], ["O", 0.6154, 0.6235, 0.9907], ["La", 0.0186, 0.0345, 0.9229], ["O", 0.4513, 0.7855, 0.8767], ["O", 0.6495, 0.6812, 0.5535], ["O", 0.1396, 0.596, 0.7681], ["O", 0.7445, 0.1786, 0.4992], ["Si", 0.1296, 0.7842, 0.9398], ["Si", 0.5842, 0.5895, 0.8084], ["O", 0.7915, 0.5445, 0.6958], ["O", 0.6234, 0.6837, 0.9146], ["O", 0.0093, 0.0866, 0.6359], ["O", 0.7287, 0.1832, 0.7443], ["O", 0.3407, 0.3787, 0.8818], ["O", 0.2211, 0.2132, 0.4978], ["O", 0.6456, 0.1204, 0.9804], ["Si", 0.0729, 0.6125, 0.6274], ["Si", 0.9239, 0.0149, 0.6632], ["Si", 0.6906, 0.5742, 0.5818], ["Si", 0.8477, 0.1169, 0.7448], ["O", 0.3114, 0.2262, 0.7281], ["O", 0.859, 0.0053, 0.7717], ["O", 0.091, 0.9945, 0.8534], ["O", 0.5118, 0.9081, 0.5902], ["O", 0.2716, 0.781, 0.4971], ["Si", 0.7442, 0.7504, 0.5293], ["La", 0.8633, 0.394, 0.9047], ["O", 0.7085, 0.6415, 0.8204], ["Si", 0.1327, 0.1092, 0.4952], ["Si", 0.1811, 0.7243, 0.7677], ["O", 0.0847, 0.7909, 0.7384], ["O", 0.5339, 0.4838, 0.9309], ["O", 0.3076, 0.7533, 0.7526], ["O", 0.8079, 0.5226, 0.5659], ["O", 0.5848, 0.6287, 0.6916], ["Si", 0.3089, 0.9148, 0.4942], ["O", 0.4114, 0.4021, 0.689], ["O", 0.8365, 0.8122, 0.8516], ["La", 0.9604, 0.5961, 0.7283], ["O", 0.1997, 0.9904, 0.5092], ["O", 0.9742, 0.343, 0.8232], ["O", 0.7768, 0.7579, 0.6868], ["Si", 0.6068, 0.1573, 0.5031], ["Si", 0.1064, 0.8986, 0.7077], ["O", 0.609, 0.8457, 0.6531], ["O", 0.621, 0.8974, 0.918], ["O", 0.0975, 0.5814, 0.4677], ["O", 0.0374, 0.7242, 0.5403], ["O", 0.7084, 0.8635, 0.5048], ["Si", 0.4739, 0.393, 0.4982], ["O", 0.0995, 0.7002, 0.9792], ["O", 0.4268, 0.3835, 0.6129], ["O", 0.3537, 0.9371, 0.45], ["Si", 0.8324, 0.6805, 0.8343], ["O", 0.5419, 0.2772, 0.5081], ["O", 0.1306, 0.0093, 0.7339], ["Si", 0.1924, 0.0864, 0.8568], ["Si", 0.3995, 0.3299, 0.7318], ["O", 0.2509, 0.1267, 0.6467], ["O", 0.9556, 0.1952, 0.8836], ["Si", 0.4757, 0.0102, 0.5608], ["Si", 0.2567, 0.799, 0.6389], ["O", 0.0132, 0.8074, 0.9141], ["Si", 0.0423, 0.2721, 0.8585], ["O", 0.8956, 0.1045, 0.699], ["O", 0.0307, 0.1139, 0.5278], ["La", 0.3873, 0.8401, 0.8142], ["La", 0.2556, 0.3908, 0.8143], ["O", 0.168, 0.7899, 0.811], ["O", 0.3913, 0.5979, 0.5858], ["O", 0.2097, 0.7131, 0.9102], ["O", 0.9019, 0.9298, 0.465], ["O", 0.7096, 0.6234, 0.6263], ["O", 0.4717, 0.0255, 0.789], ["O", 0.5843, 0.0817, 0.5444], ["O", 0.3113, 0.0436, 0.8372], ["O", 0.4536, 0.7715, 0.9548], ["La", 0.0889, 0.6463, 0.8569], ["O", 0.7582, 0.5276, 0.9454], ["La", 0.4372, 0.6044, 0.7297], ["O", 0.8145, 0.675, 0.4965], ["O", 0.4013, 0.4289, 0.5371], ["O", 0.8069, 0.9577, 0.6466], ["O", 0.5019, 0.6938, 0.7931], ["O", 0.4021, 0.2437, 0.815], ["La", 0.8538, 0.0044, 0.527], ["O", 0.039, 0.5534, 0.6681], ["O", 0.1697, 0.9103, 0.9541], ["O", 0.9901, 0.723, 0.617], ["La", 0.2381, 0.6662, 0.5562], ["O", 0.0935, 0.5423, 0.5861], ["O", 0.2612, 0.4874, 0.9501], ["O", 0.9495, 0.2019, 0.7613], ["O", 0.4068, 0.9502, 0.5257], ["O", 0.3632, 0.4348, 0.7602], ["O", 0.3934, 0.7853, 0.6469], ["O", 0.9887, 0.9063, 0.6834], ["O", 0.4421, 0.9978, 0.6585], ["La", 0.9526, 0.5387, 0.5258], ["O", 0.6204, 0.366, 0.6622], ["O", 0.2509, 0.5677, 0.8448], ["Si", 0.9802, 0.332, 0.774], ["La", 0.2633, 0.2965, 0.9354], ["Si", 0.9692, 0.7901, 0.5749], ["La", 0.5281, 0.3364, 0.8743], ["Si", 0.491, 0.345, 0.6533], ["O", 0.2364, 0.8603, 0.5963], ["O", 0.5982, 0.5119, 0.7687], ["Si", 0.532, 0.7951, 0.9154], ["O", 0.0884, 0.3726, 0.8868], ["O", 0.4674, 0.2058, 0.6558], ["O", 0.4622, 0.2388, 0.9426], ["O", 0.882, 0.5982, 0.8702], ["O", 0.9038, 0.3457, 0.9745], ["Si", 0.626, 0.5727, 0.9456], ["O", 0.564, 0.0882, 0.4655], ["Si", 0.4887, 0.8803, 0.6366], ["O", 0.0996, 0.1549, 0.9777], ["O", 0.5274, 0.5211, 0.8451], ["O", 0.5532, 0.4947, 0.4811], ["O", 0.8337, 0.7993, 0.5632], ["La", 0.3689, 0.582, 0.8997], ["Si", 0.7235, 0.8826, 0.6766], ["O", 0.3901, 0.3793, 0.4584], ["La", 0.1348, 0.1895, 0.708], ["O", 0.5251, 0.2804, 0.7397], ["O", 0.8728, 0.8354, 0.9879], ["O", 0.1451, 0.2041, 0.8342], ["O", 0.5894, 0.4829, 0.5777], ["O", 0.6864, 0.9594, 0.7135], ["O", 0.5233, 0.1158, 0.8604], ["La", 0.5516, 0.0897, 0.7278], ["O", 0.908, 0.4131, 0.4669], ["O", 0.1083, 0.3439, 0.7578], ["La", 0.1439, 0.0434, 0.5878], ["O", 0.7141, 0.2879, 0.8943], ["La", 0.81, 0.7918, 0.9226], ["O", 0.3927, 0.0926, 0.5883], ["La", 0.6978, 0.3887, 0.7261], ["Si", 0.4526, 0.4794, 0.5793], ["Si", 0.432, 0.1142, 0.8244], ["O", 0.2016, 0.6734, 0.635], ["La", 0.9762, 0.8991, 0.8049], ["O", 0.9276, 0.6889, 0.7987], ["La", 0.6592, 0.0976, 0.9119], ["Si", 0.7112, 0.6368, 0.6741], ["O", 0.8256, 0.0009, 0.9355], ["O", 0.095, 0.0986, 0.4492], ["Si", 0.3829, 0.1113, 0.6374], ["O", 0.9949, 0.9246, 0.5753], ["O", 0.2068, 0.8692, 0.6764], ["O", 0.2048, 0.1228, 0.9027], ["O", 0.8919, 0.4209, 0.7555]]}, "definitions": "The barrier for holes is the channel's valence edge less the insulator's, and that for electrons is the insulator's conduction edge less the channel's. By our own rule, the glass's valence edge passes over one filled level for every 20 anions, which in oxides usually puts it 0.2 to 0.7 eV under the highest, and with nitrogen can put it further. Its conduction edge passes over up to as many empty levels that are spread over fewer than ten atoms.", "run_times": ["r²SCAN and HSE06 on the channel's crystal in our DFT code (8 atoms): 279 s on 16 vCPUs (AMD EPYC).", "melt, quench and vibrations of the glass with PET-MAD, 6 runs (112 atoms): 1,949 to 2,708 s each on 4 vCPUs (AMD EPYC).", "r²SCAN relaxation of the glass in our DFT code, 6 runs (112 atoms): 209 to 543 s each on 16 vCPUs (AMD EPYC).", "levels of the glass in our DFT code, once with HSE06 and twice with dielectric-dependent PBE0, 6 runs (112 atoms): 307 to 638 s each on 16 vCPUs (AMD EPYC).", "melt and quench of the insulator on the channel with PET-MAD, 10 runs (240 atoms): 573 to 1,141 s each on 16 vCPUs (AMD EPYC, Intel Xeon).", "r²SCAN relaxation of the stack in our DFT code, 10 runs (240 atoms): 208 to 1,021 s each on 16 vCPUs (AMD EPYC, Intel Xeon)."]}